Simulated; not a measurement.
{"step": "Ir(MeCp)(cod)* → Ir(cod)* + (MeCp)*", "covered_by": "O*, 12 in the cell, or 7.4 a nm²", "abbreviations": {"MeCp": "methylcyclopentadienyl, C6H7", "cod": "1,5-cyclooctadiene, C8H12"}, "face": "Ir(111)", "about": "Part of a network of reactions for the thermal atomic layer deposition of Ir on itself. The slab was cut from the crystal at rev-vdW-DF2's lattice (a = 3.859 Å), and is 11.1 Å thick, with its lowest 67% of atoms held. In rev-vdW-DF2's tests of this slab with Cl, CO and an adatom, a finer k-mesh than the energies' moved an energy of adsorption by up to 0.02 eV (1.0%), a wider cell (where the site was the same) by 0.05 eV (2.3%), and more held layers by 0.06 eV (2.9%), where the percentages are of those energies' mean size.", "method": "Plane-wave PAW DFT in our DFT code. rev-vdW-DF2 made the structures and vibrations, from starts that learned potentials proposed, and r²SCAN+rVV10, optB88-vdW and RPBE are single points on those structures. optB88-vdW is close kin to rev-vdW-DF2, so their agreement shows little. RPBE has no dispersion, so it binds large fragments too weakly, to the slab and to each other. A star marks what is adsorbed. Energies are electronic, with no zero-point energy unless they say so. PET-MAD ran with D3 dispersion. The slab is Ir150, with its lowest 100 atoms held, in a cell of 1.61 nm² by 32.5 Å, with a dipole correction. Its k-mesh is 2×2 shifted for structures and 3×3 shifted for energies, which are extrapolated from a Gaussian smearing of 0.2 eV. Each energy had a search for lower electronic states. rev-vdW-DF2's also tested for a magnet, and the other methods have spin only where it found one. In a bond or a structure the slab's atoms are marked (s) and the layer's (l), and z is from the slab's highest atom under the layer alone. Atoms count as bonded within 1.22 times the sum of their covalent radii plus 0.1 Å, and hollows of different stacking aren't told apart. Wavenumbers are with the slab held still, so by the reduced mass the stretch of a bond to one of its atoms is too low, by up to about half where that atom is much the lighter. The layer is held still too, so the stretch of a heavy atom's bond to one of its light atoms can be several times too low. The layer's copies are spectators, and whatever the equation names is added to them. Every structure has that same count, which stay whole on the slab but are arranged anew, and its energy is taken against the layer alone, as its own search arranged it, which needn't be the lowest way. What is added can squeeze the spectators into the rest of a small cell, which can cost more than on a wide face at this coverage. Only a metal atom that is added, bare or in a complex, may bond to spectators, and not if one of its ligands is their like. Any other bond to one counts as another species, and so as another step. Whether such a layer would form, or last at a process's temperature, isn't tested here. Each reactant and product is at its lowest found, in a cell of its own with the whole layer. But Ir(MeCp)(cod)* was sought by landing the free molecule, so a lower form may lie behind a barrier. A path may pass through such a form, and the values still count from the given one.", "the_layer_alone_in_rev-vdW-DF2": {"copies_by_their_bonds": {"O to 3 Ir": 12}}, "search": "The learned potential PET-MAD began 64 scans, tried tops in 144 further arrangements of the spectators, and refined the lowest. DFT tried 1 of its lowest paths, and a lower one may exist. Moves between sites, of the spectators too, are taken to be faster than the step.", "known_errors": ["Against 15 barriers of small molecules on Ru, Rh, Ir and NiAl, derived from measurements (three are those of functionals that match molecular beams, one of them RPBE), the mean absolute error was 0.41 eV (46% of the mean size) in rev-vdW-DF2, 0.50 (55%) in r²SCAN+rVV10, 0.35 (39%) in optB88-vdW and 0.16 (18%) in RPBE. On average rev-vdW-DF2 put the 7 from the gas 0.56 eV (77%) too low, the 5 splittings on the surface 0.29 eV (31%) too low and the 3 recombinations 0.28 eV (22%) too high. In rev-vdW-DF2, 29 differences between them of over 0.2 eV (0.87 on average) were 58% off, and 86% had the right sign. So rev-vdW-DF2 missed our pass mark (0.2 eV and 25%, with differences under 50% off and 85% right in sign). RPBE met it. Trends between faces are barely tested. No measured case had a halogen, a precursor or a large ligand, or was on Mo or a silicide.", "In all 26 whole reactions that were checked against tabulated enthalpies (of metal halides, carbonyls and RuO₄), all four methods put the way from the gaseous precursor to the film too far uphill, by a mean 1.6 to 1.9 eV a molecule (47% to 57% of the mean size). Their spread doesn't show this error, and how it's shared among the steps is unknown.", "That check is of clean faces. Among spectators only two values were checked, water's binding among O on Ru and CO's barrier to burning among O on Rh (with 0.44 of a layer, against the measured 0.5), and the mean absolute error was 0.18 eV (20% of the mean size) in rev-vdW-DF2, 0.33 (37%) in r²SCAN+rVV10, 0.18 (21%) in optB88-vdW and 0.27 (30%) in RPBE. These are too few for a pass.", "A lower arrangement may exist. A fragment that is no step's reactant has seldom had such a start.", "Of 161 random states and tops on covered faces, a search twice as long from another seed found one lower by over 0.1 eV for 29 (18%), by 1.12 eV at most, and only a higher one for 25. It found one for 1 of the 2 that had none.", "In 14 random cases with no spin in the narrower cells, VASP's r²SCAN+rVV10 gave the saddles' heights over their two ends within 0.008 eV of this program's on average (1.0% of their mean size), and 0.04 eV at worst."], "outcome": "The top is a saddle that was converged on DFT's forces, with a negative curvature along its mode. DFT relaxations from its two sides gave the structures before and after it. Those could stop at 0.05 eV/Å, so either may be a shelf and no true minimum. It's the highest point of a path of several stages, not all of which DFT followed. The reactants are still whole on both sides of this saddle, so it only changes how they're bound. A further search went on from there towards the products, and its top lies 0.57 eV lower in rev-vdW-DF2.", "top_above_the_reactants_eV": {"covered": {"rev-vdW-DF2": 1.43, "r²SCAN+rVV10": 1.48, "optB88-vdW": 1.34, "RPBE": 1.81, "range": "0.47 eV, 31% of their mean size (0.14 eV without RPBE)"}, "clean": {"r²SCAN+rVV10": 0.91, "optB88-vdW": 0.83, "RPBE": 1.23}}, "top_above_the_free_molecule_eV": {"covered": {"rev-vdW-DF2": 0.16, "r²SCAN+rVV10": -0.02, "optB88-vdW": -0.18, "RPBE": 2.01, "range": "2.19 eV, 370% of their mean size (0.34 eV without RPBE)", "signs": "differ"}, "clean": {"r²SCAN+rVV10": -0.73, "optB88-vdW": -0.53, "RPBE": 1.68}}, "rise_of_the_top_from_the_clean_face_eV": {"r²SCAN+rVV10": 0.71, "optB88-vdW": 0.36, "RPBE": 0.33, "signs": "agree"}, "rates": {"about": "By transition-state theory, at kT/h over the highest in free energy of the top and the two sides, with no tunnelling, diffusion or count of equivalent paths. Where two fragments meet, a constant is per site, and is to be multiplied by both coverages. The adsorbate's atoms vibrate harmonically on a rigid slab, with imaginary modes and those under 50 cm⁻¹ raised to that, which understates the entropy of what is loosely bound. They leave out the layer's own vibrations and the entropy of its arrangements. The products apart have no energy here, so no rise to them is counted.", "°C": [200, 300, 400], "forward": {"rev-vdW-DF2_zero_point_change_to_the_top_eV": -0.04, "rev-vdW-DF2_prefactor_over_the_top_at_300_°C_per_s": "6.2e+12", "log10_rate_constant_per_s": {"rev-vdW-DF2": [-2.1, 0.6, 2.4], "r²SCAN+rVV10": [-2.6, 0.1, 2.0], "optB88-vdW": [-1.2, 1.3, 3.0], "RPBE": [-6.1, -2.8, -0.5], "range": [4.9, 4.1, 3.5], "range_without_RPBE": [1.4, 1.2, 1.0]}}, "from_the_gas": {"about": "Of an ideal gas that is trapped at every collision, and then either leaves or takes this step, on 15 sites a nm². It assumes a free way to where the path begins, which may be a ready hole in the layer, so the real chance may be orders of magnitude lower.", "collisions_per_site_and_s_at_10_Pa": [4100.0, 3800.0, 3500.0], "log10_chance_per_collision_if_the_way_in_is_free": {"rev-vdW-DF2": [-6.9, -6.4, -6.1], "r²SCAN+rVV10": [-4.9, -4.8, -4.7], "optB88-vdW": [-3.2, -3.4, -3.5], "RPBE": [-26.5, -22.6, -19.9], "range": [23.3, 19.2, 16.4], "range_without_RPBE": [3.7, 3.0, 2.6]}}}, "in_rev-vdW-DF2": {"apart": {"Ir(MeCp)(cod)*": "no bond to the slab"}, "along_the_path": {"before": {"eV_against_the_top_on_the_structures_mesh": -1.48, "parting_Ir1–C11_Å": 2.29, "bonded": "no bond to the slab"}, "top": {"eV_against_the_top_on_the_structures_mesh": 0.0, "parting_Ir1–C11_Å": 2.17, "bonded": "no bond to the slab"}, "after": {"eV_against_the_top_on_the_structures_mesh": -0.61, "parting_Ir1–C11_Å": 2.21, "bonded": "no bond to the slab; Ir to a spectator's O"}}, "at_the_top": {"bonds_to_the_slab_Å": "none, and the nearest contact is 2.07 Å", "own_bonds_Å": {"C2–C6": 1.49, "C6–C7": 1.38, "Ir1–C9": 2.4, "C7–C9": 1.46, "Ir1–C11": 2.17, "C9–C11": 1.42, "C6–C13": 1.44, "C11–C13": 1.44, "Ir1–C15": 2.13, "Ir1–C17": 2.15, "C15–C17": 1.42, "C17–C19": 1.51, "C19–C22": 1.53, "Ir1–C25": 2.13, "C22–C25": 1.51, "Ir1–C27": 2.11, "C25–C27": 1.44, "C27–C29": 1.53, "C15–C32": 1.51, "C29–C32": 1.54}, "bader_charge_e": 0.7, "bader_charges_e": {"Ir1": 0.59, "C2": 0.04, "C6": -0.0, "C7": -0.05, "C9": -0.1, "C11": -0.14, "C13": -0.09, "C15": -0.12, "C17": -0.09, "C19": 0.05, "C22": 0.06, "C25": -0.06, "C27": -0.07, "C29": 0.05, "C32": 0.05}, "work_function_eV": {"the_layer_alone": 6.26, "with_it": 4.69}, "wavenumbers_cm-1": "45i 30 36 41 54 63 67 90 103 125 129 162 165 173 213 241 271 318 324 347 385 399 476 489 524 565 574 601 610 682 689 744 761 770 772 795 806 821 829 852 865 880 890 903 912 955 959 978 983 989 997 1015 1022 1054 1056 1069 1114 1153 1167 1183 1186 1204 1215 1220 1272 1280 1286 1296 1315 1325 1337 1351 1353 1369 1401 1421 1423 1428 1433 1439 1447 1470 1509 2544 2907 2924 2930 2958 2967 2973 2975 2980 2997 3008 3021 3027 3036 3057 3106 3110 3123 3133", "to_the_nearest_spectators_Å": ["H12–O(l) 2.19", "H18–O(l) 2.26", "H34–O(l) 2.48"], "structure_Å": "Ir1 0.00 0.00 3.82; C2 4.22 0.40 4.55; H3 4.01 1.37 4.08; H4 4.61 0.58 5.57; H5 5.02 -0.07 3.95; C6 3.00 -0.46 4.58; C7 2.27 -0.89 5.68; H8 2.51 -0.68 6.72; C9 1.10 -1.62 5.20; H10 0.42 -2.19 5.83; C11 1.23 -1.78 3.80; H12 0.73 -2.52 3.18; C13 2.33 -0.95 3.40; H14 2.69 -0.82 2.38; C15 -0.26 1.88 2.86; H16 0.23 1.71 1.85; C17 -1.54 1.32 3.09; H18 -1.99 0.74 2.28; C19 -2.53 1.85 4.10; H20 -2.34 2.91 4.31; H21 -3.54 1.80 3.66; C22 -2.45 0.99 5.37; H23 -3.11 0.12 5.26; H24 -2.81 1.54 6.26; C25 -1.05 0.49 5.61; H26 -1.00 -0.34 6.32; C27 0.14 1.29 5.49; H28 0.99 0.97 6.10; C29 0.17 2.78 5.15; H30 1.01 3.24 5.69; H31 -0.74 3.26 5.54; C32 0.33 3.03 3.64; H33 -0.14 3.98 3.34; H34 1.40 3.11 3.38; O(l) 1.28 -3.34 1.22; O(l) -2.91 -1.03 1.23; O(l) 2.48 3.77 1.26"}}, "notes": ["Ir(MeCp)(cod)* is bound differently on the clean face (C to 1 Ir), so the two faces' values are of unlike states.", "On the clean face, the saddle's mode hardly changes the reacting Ir–C distance, so it's mainly another motion, such as a turn, a slide or an approach to the slab.", "The two faces' tops are bound in unlike ways, so their difference includes a change of path.", "In RPBE the reactant lies above the free molecule at this structure, so barriers and rates from that state mean little there."], "doubts": ["The barrier to getting through the layer from the gas has no estimate here, and may be what limits this step.", "Some of these results are doubtful; see the notes after them."], "notes_on_the_results": {"doubts": ["Ir(MeCp)(cod)* has no bond to the surface, but a Bader charge of +0.51 e in rev-vdW-DF2. The energy of such a transfer of charge depends on the cell's area, and these functionals tend to overstate it."]}, "run_times": ["a search for a fragment's layers with the learned potential PET-MAD (179 atoms): 2,130 s on 16 vCPUs (AMD EPYC).", "anneals by molecular dynamics, and relaxations with a learned potential, and not DFT (162 atoms): 146 s on one shared H100.", "relaxations with a learned potential, and not DFT (162 atoms): 1 s on one shared H100.", "rev-vdW-DF2 relaxation of a slab in our DFT code, 4 runs (162 atoms): 179 to 242 s each on 16 vCPUs (AMD EPYC).", "a run of our DFT code that needed more memory, 3 runs (162 to 196 atoms): 199 to 387 s each on 16 vCPUs (AMD EPYC, Intel Xeon).", "rev-vdW-DF2 single point on a slab in our DFT code, with a search for lower electronic states, 3 runs (162 to 196 atoms): 723 to 926 s each on 32 vCPUs (AMD EPYC, Intel Xeon).", "a search for a fragment's poses with the learned potential PET-MAD (184 atoms): 1,918 s on 16 vCPUs (AMD EPYC).", "a search for a step's saddles with the learned potential PET-MAD, 3 runs (184 to 196 atoms): 6,908 to 15,667 s each on 16 vCPUs (AMD EPYC, Intel Xeon).", "a search for a fragment's poses among spectators with the learned potential PET-MAD (196 atoms): 1,057 s on 16 vCPUs (AMD EPYC).", "rev-vdW-DF2 search for a saddle and its ends in our DFT code, with the learned potential PET-MAD choosing the steps, 2 runs (196 atoms): 6,637 to 9,939 s each on 16 vCPUs (Intel Xeon).", "r²SCAN+rVV10 single point on a slab in our DFT code, with a search for lower electronic states, 2 runs (162 to 196 atoms): 968 to 1,424 s each on 16 vCPUs (AMD EPYC, Intel Xeon).", "optB88-vdW single point on a slab in our DFT code, with a search for lower electronic states, 2 runs (162 to 196 atoms): 267 to 344 s each on 16 vCPUs (AMD EPYC).", "RPBE single point on a slab in our DFT code, with a search for lower electronic states, 2 runs (162 to 196 atoms): 201 to 481 s each on 16 vCPUs (AMD EPYC, Intel Xeon).", "rev-vdW-DF2 single point on a slab in our DFT code, with a search for lower electronic states (162 atoms): 91 s on 16 vCPUs (AMD EPYC).", "rev-vdW-DF2 force constants of an adsorbate by finite differences in our DFT code, 6 runs (196 atoms): 1,771 to 4,229 s each on 16 vCPUs (AMD EPYC, Intel Xeon)."]}